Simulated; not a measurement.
{"material": "PtSSe (S–Pt–Se from the bottom) on ZrS₂, parallel", "series": ["One layer on ZrS₂, parallel, on a common lattice: the upper layer changes", "PtSSe (S–Pt–Se from the bottom) on one layer, parallel, on a common lattice: the lower layer changes"], "method": "Plane-wave PAW DFT in VASP, with static nuclei and a dipole correction, for a free-standing stack. It's relaxed in r²SCAN+rVV10 at 400 eV and 12×12 k-points, and again in each of rev-vdW-DF2, optB86b-vdW and LDA, on that method's own lattice. The layers are strained to one lattice, at which their tensions cancel, so there is no moiré. HSE06-D3(BJ) gives single points on the r²SCAN+rVV10 structures, at 350 eV and 9×9 k-points. Levels are generalised Kohn–Sham ones, on the mesh and the lines of symmetry, or for HSE06 on its mesh and at the main method's edges and valleys. Spin–orbit coupling is left out unless it's named, and starts with spin were tried in r²SCAN+rVV10. Each layer's type of structure is assumed, and it may never have been made in that form. The whole upper layer is shifted along the cell's long diagonal, and at each shift only its mean place in the plane is held. Each stacking keeps its symmetry, which in the hollows is threefold. Barriers and stresses are read from a Fourier series through those energies and slopes. Real bilayers switch by moving their walls, so the barrier gives no coercive field. The FFT grids are set by hand, so that compared runs share them, and VASP warns wherever one is under its accurate size.", "definitions": "In the eclipsed stacking the facing anions lie over each other, and the hollow ones are a third and two thirds of the cell's long diagonal from it. A stacking's letters are its planes' sites from the bottom, with capitals for the anions and a space between layers. Two layers are parallel if the sites run the same way from the first plane of each to its second. The binding energy is against the layers alone on the same lattice, per area of one interface, and a spacing is between the facing planes of atoms. The potential's step is the electrostatic potential in the vacuum above less that below, and so is positive where the dipole points up. An electron's vacuum level is that much higher below than above. The polarisation is the dipole per area, which is ε₀ times the step. The moved electrons are those that cross the middle of a gap as the layers are put together.", "known_errors": ["Against measurements, r²SCAN+rVV10's mean absolute error, as a share of their mean, is 16% for the steps of BN's and four dichalcogenides' parallel stacks of 2 to 6 layers (chiefly Wang et al., arXiv:2108.07659, and Cao et al., arXiv:2407.20303; 14 values, mostly too low; 18% in changes between like cases, with 13 of 16 the right way; mark met); 2.8% for a BN bilayer's steps up to 1.7 GPa (arXiv:2609.30491; 5 values, mostly too high; 13% in changes between like cases, with 10 of 10 the right way; mark met); 6% for the splittings at K between the layers of WSe₂ (2 values; 36% in changes between like cases, with 1 of 1 the right way; mark met); 7% for bilayers' shear modes (10 values, mostly too low; 29% in changes between like cases, with 4 of 4 the right way; mark met); 6% for their breathing modes (7 values, mostly too low; 48% in changes between like cases, with 5 of 5 the right way; mark met); 51% for a shear wall's width in WS₂ (Weston et al., arXiv:1911.12664, who don't define it; 1 value, too high; mark missed); 0.3% for hexagonal layers' lattice constants, against their bulk crystals' (11 values, mostly too high; 2.2% in changes between like cases, with 53 of 53 the right way; mark met); 1.6% for the distances between layers' middles, against their bulk crystals' (13 values, mostly too high; 3.4% in changes between like cases, with 67 of 67 the right way; mark met). The marks are our own, and were set beforehand.", "Barriers and binding energies weren't checked against measurements. In an early sample of these bilayers, the bridge's energy differs from the RPA's by 6% (40 cases, and 30% at worst) in r²SCAN+rVV10, and by 77% (40 cases, mostly above, and 124% at worst) in HSE06-D3(BJ). Neither the RPA nor HSE06-D3(BJ) has its own spacings, on which that energy depends steeply.", "The LDA has no long-range dispersion. Its binding energies in an early sample of bilayers differ from r²SCAN+rVV10's by 34% (144 cases, mostly below, and 50% at worst).", "In an early sample, Quantum ESPRESSO differs from VASP by 7% (47 cases, mostly below, and at worst −9.9 against +1.9 mV) in the step, and 11% (56 cases, mostly below, and 18% at worst) in the bridge's energy. Each such percentage is the sum of the differences' sizes over the sum of the values'. A later case can differ by more than the sample's worst.", "A Janus layer's own step differs between the codes through Quantum ESPRESSO's potentials, which were made for PBE. In one MoSSe layer its step is 11% under VASP's with PseudoDojo's and 5% over with SG15's, while harder potentials move VASP's by under 2%.", "Band edges and gaps weren't checked against measurements. These methods' gaps, HSE06's included, are usually under a free layer's quasiparticle gap."], "layers_from_the_bottom": [{"layer": "ZrS₂", "structure": "octahedral (T)", "r²SCAN+rVV10": {"own_lattice_constant_A": 3.677, "strain_percent": -1.01, "size_of_its_own_step_V": 0.0}}, {"layer": "PtSSe (S–Pt–Se from the bottom)", "structure": "octahedral (T)", "r²SCAN+rVV10": {"own_lattice_constant_A": 3.607, "strain_percent": 0.92, "size_of_its_own_step_V": 0.736}}], "symmetry": "The two hollow stackings aren't related by symmetry, so they can differ in energy, and their dipoles needn't be opposite.", "lattice_constant_A": {"r²SCAN+rVV10": 3.64, "rev-vdW-DF2": 3.643, "optB86b-vdW": 3.639, "LDA": 3.601}, "binding_energy_in_the_lower_hollow_meV_per_A2": {"r²SCAN+rVV10": 19.03, "LDA": 15.41}, "stackings": {"first hollow": {"sites": "AbC AbC", "spacing_A": {"r²SCAN+rVV10": 2.874, "rev-vdW-DF2": 2.76, "optB86b-vdW": 2.772, "LDA": 2.583}, "potential's_step_mV": {"r²SCAN+rVV10": 631.0, "rev-vdW-DF2": 594.7, "optB86b-vdW": 612.4, "LDA": 534.8, "HSE06-D3(BJ)": 662.8}, "upward_force_left_on_the_upper_layer_eV_per_A_per_cell": {"HSE06-D3(BJ)": -0.123}, "electrons_moved_up_1e12_per_cm2": {"r²SCAN+rVV10": [3.43]}, "shear_mode_of_rigid_layers_per_cm": {"r²SCAN+rVV10": 21.8, "rev-vdW-DF2": 23.7, "optB86b-vdW": 23.4, "LDA": 27.4}, "breathing_mode_of_rigid_layers_per_cm": {"r²SCAN+rVV10": 34.1, "rev-vdW-DF2": 36.0, "optB86b-vdW": 35.4, "LDA": 40.8}, "gap_eV": {"r²SCAN+rVV10": 0.947, "rev-vdW-DF2": 0.606, "rev-vdW-DF2 with spin–orbit coupling": 0.532, "optB86b-vdW": 0.619, "LDA": 0.392, "HSE06": 1.434}, "valence_and_conduction_edges_against_the_vacuum_above_eV": {"r²SCAN+rVV10": [-5.665, -4.718], "rev-vdW-DF2": [-5.536, -4.93], "rev-vdW-DF2 with spin–orbit coupling": [-5.457, -4.925], "optB86b-vdW": [-5.494, -4.875], "LDA": [-5.444, -5.052], "HSE06": [-5.932, -4.498]}, "their_places": {"r²SCAN+rVV10": ["0.25 of the way from Γ to K, with 19% and 81% on the layers from the bottom", "M, with 99% and 1% on the layers from the bottom"], "rev-vdW-DF2 with spin–orbit coupling": ["0.28 of the way from Γ to K, with 19% and 81% on the layers from the bottom", "M, with 99% and 1% on the layers from the bottom"], "HSE06": ["0.24 of the way from Γ to K, with 20% and 80% on the layers from the bottom", "M, with 99% and 1% on the layers from the bottom"]}}, "second hollow": {"sites": "AbC BcA", "energy_over_the_first_hollow_meV_per_cell": {"r²SCAN+rVV10": 23.93, "optB86b-vdW": 34.37, "LDA": 52.05, "HSE06-D3(BJ)": 44.58}, "spacing_A": {"r²SCAN+rVV10": 3.059, "rev-vdW-DF2": 2.981, "optB86b-vdW": 2.988, "LDA": 2.864}, "potential's_step_mV": {"r²SCAN+rVV10": 716.1, "rev-vdW-DF2": 701.4, "optB86b-vdW": 711.0, "LDA": 697.9, "HSE06-D3(BJ)": 753.3}, "upward_force_left_on_the_upper_layer_eV_per_A_per_cell": {"HSE06-D3(BJ)": -0.115}, "electrons_moved_up_1e12_per_cm2": {"r²SCAN+rVV10": [0.67]}, "shear_mode_of_rigid_layers_per_cm": {"r²SCAN+rVV10": 14.3, "rev-vdW-DF2": 13.6, "optB86b-vdW": 13.7, "LDA": 12.9}, "breathing_mode_of_rigid_layers_per_cm": {"r²SCAN+rVV10": 33.2, "rev-vdW-DF2": 33.8, "optB86b-vdW": 33.7, "LDA": 34.8}, "gap_eV": {"r²SCAN+rVV10": 1.098, "rev-vdW-DF2": 0.788, "rev-vdW-DF2 with spin–orbit coupling": 0.714, "optB86b-vdW": 0.791, "LDA": 0.658, "HSE06": 1.599}, "valence_and_conduction_edges_against_the_vacuum_above_eV": {"r²SCAN+rVV10": [-5.719, -4.621], "rev-vdW-DF2": [-5.596, -4.808], "rev-vdW-DF2 with spin–orbit coupling": [-5.519, -4.805], "optB86b-vdW": [-5.553, -4.762], "LDA": [-5.524, -4.866], "HSE06": [-5.995, -4.396]}, "their_places": {"r²SCAN+rVV10": ["0.25 of the way from Γ to K, with 18% and 82% on the layers from the bottom", "M, with 99% and 1% on the layers from the bottom"], "rev-vdW-DF2 with spin–orbit coupling": ["0.28 of the way from Γ to K, with 18% and 82% on the layers from the bottom", "M, with 99% and 1% on the layers from the bottom"], "HSE06": ["0.25 of the way from Γ to K, with 20% and 80% on the layers from the bottom", "M, with 99% and 1% on the layers from the bottom"]}}, "bridge": {"sites": "midway between the hollows", "energy_over_the_first_hollow_meV_per_cell": {"r²SCAN+rVV10": 30.35, "LDA": 49.67, "HSE06-D3(BJ)": 52.5}, "spacing_A": {"r²SCAN+rVV10": 3.088, "LDA": 2.854}, "potential's_step_mV": {"r²SCAN+rVV10": 709.9, "LDA": 683.3, "HSE06-D3(BJ)": 741.7}, "upward_force_left_on_the_upper_layer_eV_per_A_per_cell": {"HSE06-D3(BJ)": -0.114}}, "eclipsed": {"sites": "AbC CaB", "energy_over_the_first_hollow_meV_per_cell": {"r²SCAN+rVV10": 93.34, "optB86b-vdW": 101.39, "LDA": 106.46, "HSE06-D3(BJ)": 155.37}, "spacing_A": {"r²SCAN+rVV10": 3.602, "rev-vdW-DF2": 3.496, "optB86b-vdW": 3.499, "LDA": 3.402}, "potential's_step_mV": {"r²SCAN+rVV10": 819.5, "rev-vdW-DF2": 827.8, "optB86b-vdW": 835.7, "LDA": 860.0, "HSE06-D3(BJ)": 839.9}, "upward_force_left_on_the_upper_layer_eV_per_A_per_cell": {"HSE06-D3(BJ)": -0.095}}}, "sliding_between_the_hollows": {"change_in_the_step_from_the_first_to_the_second_mV": {"r²SCAN+rVV10": 85.2, "rev-vdW-DF2": 106.6, "optB86b-vdW": 98.6, "LDA": 163.1, "HSE06-D3(BJ)": 90.5}, "half_the_change_in_polarisation_pC_per_m": {"r²SCAN+rVV10": 0.377, "rev-vdW-DF2": 0.472, "optB86b-vdW": 0.437, "LDA": 0.722, "HSE06-D3(BJ)": 0.401}, "methods_agree_on_that_change's_sign": "yes", "methods_agree_on_the_lower_hollow": "yes", "barrier_from_the_lower_hollow_meV_per_cell": {"r²SCAN+rVV10": 31.62, "LDA": 55.33}, "barrier_from_the_lower_hollow_meV_per_A2": {"r²SCAN+rVV10": 2.757, "LDA": 4.926}, "barrier_from_the_higher_hollow_meV_per_cell": {"r²SCAN+rVV10": 7.7, "LDA": 3.28}, "largest_shear_stress_out_of_the_lower_hollow_MPa": {"r²SCAN+rVV10": 587.0, "optB86b-vdW": 699.0, "LDA": 971.0}}, "r²SCAN+rVV10_along_the_long_diagonal": {"shift_from_the_eclipsed_stacking_A": [0.0, 1.051, 2.101, 2.627, 3.152, 3.677, 4.203, 5.253], "energy_meV_per_cell": [93.34, 62.72, 0.0, 15.41, 30.35, 29.57, 23.93, 65.21], "spacing_A": [3.602, 3.317, 2.874, 2.974, 3.088, 3.094, 3.059, 3.345], "potential's_step_mV": [819.5, 774.1, 631.0, 671.1, 709.9, 718.8, 716.1, 778.3]}, "r²SCAN+rVV10_structure_in_the_first_hollow": {"cell_A": [[3.152, -1.8198, 0.0], [3.152, 1.8198, 0.0], [0.0, 0.0, 23.0]], "fractional_positions": {"S": "0.0000 0.0000 0.3188; 0.6667 0.6667 0.4458; 0.0000 0.0000 0.5708", "Zr": "0.3333 0.3333 0.3823", "Pt": "0.3333 0.3333 0.6231", "Se": "0.6667 0.6667 0.6811"}}, "run_times": ["r²SCAN+rVV10 relaxation in VASP, 15 runs (3 to 6 atoms): 56 to 376 s each on 8 vCPUs (AMD EPYC, Intel Xeon).", "r²SCAN+rVV10 relaxation in VASP, 6 runs (6 atoms): 342 to 1,637 s each on 16 vCPUs (AMD EPYC, Intel Xeon).", "r²SCAN+rVV10 single point and bands in VASP, 2 runs (6 atoms): 146 to 153 s each on 16 vCPUs (AMD EPYC).", "r²SCAN+rVV10 single points in VASP, 2 runs (6 atoms): 459 to 488 s each on 8 vCPUs (AMD EPYC, Intel Xeon).", "rev-vdW-DF2 relaxation in VASP, 18 runs (3 to 6 atoms): 25 to 414 s each on 8 vCPUs (AMD EPYC, Intel Xeon).", "rev-vdW-DF2 single point and bands in VASP, 2 runs (6 atoms): 108 to 109 s each on 8 vCPUs (AMD EPYC).", "rev-vdW-DF2 single point and bands with spin–orbit coupling in VASP, 2 runs (6 atoms): 376 to 414 s each on 16 vCPUs (AMD EPYC, Intel Xeon).", "rev-vdW-DF2 single points in VASP, 2 runs (6 atoms): 228 to 240 s each on 8 vCPUs (AMD EPYC).", "optB86b-vdW relaxation in VASP, 18 runs (3 to 6 atoms): 36 to 518 s each on 8 vCPUs (AMD EPYC, Intel Xeon).", "optB86b-vdW single point and bands in VASP, 2 runs (6 atoms): 181 to 215 s each on 8 vCPUs (AMD EPYC).", "optB86b-vdW single points in VASP, 2 runs (6 atoms): 358 to 367 s each on 8 vCPUs (AMD EPYC).", "LDA relaxation in VASP, 18 runs (3 to 6 atoms): 21 to 389 s each on 8 vCPUs (AMD EPYC, Intel Xeon).", "LDA single point and bands in VASP, 2 runs (6 atoms): 72 to 175 s each on 8 vCPUs (AMD EPYC).", "LDA single points in VASP, 2 runs (6 atoms): 144 to 294 s each on 8 vCPUs (AMD EPYC).", "HSE06-D3(BJ) single point in VASP, 4 runs (6 atoms): 898 to 2,627 s each on 32 vCPUs (AMD EPYC).", "r²SCAN+rVV10 single points with spin in VASP, 2 runs (6 atoms): 530 to 619 s each on 8 vCPUs (AMD EPYC, Intel Xeon).", "r²SCAN+rVV10 single points of the layers, together and alone, in VASP, 2 runs (6 atoms): 203 to 218 s each on 8 vCPUs (AMD EPYC)."]}